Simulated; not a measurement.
{"formula": "Sr2CuFeO3S", "space_group": "P4/nmm", "property": "dielectric response", "method": {"name": "r²SCAN finite displacements for the vibrations and the Born charges, by forces and Berry phases, and PBEsol+U (U = 3.5 eV on Fe) perturbation theory for the electronic permittivity, at 0 K, in its magnetic order and averaged over that order's domains", "program": "dft", "known_error": "In our tests on magnetic insulators, nearly all with a U, PBEsol's electronic permittivity on its own structures was typically 17% above the measured one (17 crystals, whose mean errors ran from 5 to 40%), and in CrN, where it stood in as it does here, both permittivities were about 35% above those of one measured film."}, "notes": ["The indices and the reflectance, at normal incidence, hold well below the gap and above the vibrations, and the polarisability is by Clausius and Mossotti's relation. A single permittivity is a mean over directions, and the single index and the reflectance follow from the mean electronic permittivity. The principal indices are listed lowest first, and the birefringence is their spread.", "Tensors have x along a and y in the plane of a and b, and a Born tensor is that of the atom at its site's listed position, with a row for each direction of the field. An element's sites are numbered in the structure's order.", "The listed frequencies are harmonic, at Γ and transverse, with each degenerate set given once. Stability away from Γ wasn't calculated.", "The remaining notes are on the crystal's structure and ground state.", "r²SCAN can choose the wrong magnetic order, or give one to a crystal that really has none."], "caution": "Some of these results are doubtful; see the notes after them.", "values": {"static_permittivity": 18.0, "electronic_permittivity": 6.32, "ionic_permittivity": 11.7, "refractive_index": 2.51, "principal_refractive_indices": [2.365, 2.584, 2.584], "birefringence": 0.218, "reflectance_below_the_gap": 0.185, "electronic_polarisability_Å3_per_formula_unit": 18.1, "static_permittivity_tensor": [[19.8, 0, 0], [0, 19.8, 0], [0, 0, 14.3]], "electronic_permittivity_tensor": [[6.67, 0, 0], [0, 6.67, 0], [0, 0, 5.6]], "born_charges_e": [{"site": "Sr1", "mean": 2.6, "tensor": [[2.46, 0, 0], [0, 2.46, 0], [0, 0, 2.89]]}, {"site": "Sr2", "mean": 2.59, "tensor": [[2.36, 0, 0], [0, 2.36, 0], [0, 0, 3.06]]}, {"site": "Cu", "mean": 0.74, "tensor": [[0.93, 0, 0], [0, 0.93, 0], [0, 0, 0.35]]}, {"site": "Fe", "mean": 3.72, "tensor": [[4.15, 0, 0], [0, 4.15, 0], [0, 0, 2.86]]}, {"site": "O1", "mean": -2.38, "tensor": [[-1.8, 0, 0], [0, -1.8, 0], [0, 0, -3.56]]}, {"site": "O2", "mean": -2.65, "tensor": [[-2.14, 0, 0], [0, -3.81, 0], [0, 0, -1.98]]}, {"site": "S", "mean": -1.98, "tensor": [[-2.15, 0, 0], [0, -2.15, 0], [0, 0, -1.64]]}], "infrared_active_frequencies_cm-1": [58, 89, 103, 160, 168, 175, 189, 223, 226, 301, 406, 543, 612], "permittivity_that_each_adds": [0.04, 0.28, 1.11, 0.85, 0.65, 2.81, 1.23, 0.0, 0.36, 3.19, 0.49, 0.43, 0.25], "other_optical_frequencies_cm-1": [59, 86, 95, 113, 116, 169, 184, 210, 237, 249, 262, 262, 285, 301, 453, 543, 628], "highest_polar_longitudinal_frequency_cm-1": 663}, "structure": {"origin_choice": 2, "cell": {"a": 3.883, "c": 15.69}, "sites": [["Sr", "2c", 0.25, 0.25, 0.1842], ["Sr", "2c", 0.25, 0.25, 0.4118], ["Cu", "2a", 0.75, 0.25, 0], ["Fe", "2c", 0.25, 0.25, 0.6897], ["O", "2c", 0.25, 0.25, 0.5687], ["O", "4f", 0.75, 0.25, 0.2884], ["S", "2c", 0.25, 0.25, 0.9102]], "relaxed_in": "r²SCAN", "starting_structure": "a calculated one from the Materials Project"}, "ground_state": {"method": "r²SCAN", "program": "dft", "energy_above_hull_meV_per_atom": 0, "magnetic_order": "antiferromagnetic"}, "notes_on_the_results": {"notes": ["Perturbation theory here doesn't take r²SCAN with spin, so the electronic permittivity is PBEsol+U's, on the same structure. HSE06 gave no electronic permittivity. The response to a field didn't converge with the k-points of our usual mesh, and no finer one was run. So PBEsol stood in for HSE06, with a U of 3.5 eV on Fe. In our tests PBEsol+U's value was 8 to 34% above HSE06's in seven magnets, and 81% in one with a narrow gap, so it doesn't compare well with another crystal's in HSE06.", "Of the 11.7 that the ions add to the mean permittivity, 3.19 comes from the vibration at 301 cm⁻¹ (kinetic energy 77% O and 22% Fe), 2.81 from that at 175 cm⁻¹ (67% S and 22% Sr) and 1.23 from that at 189 cm⁻¹ (60% Sr, 16% Fe, 14% S and 11% O). The lowest vibration that adds 0.1 or more is at 89 cm⁻¹ (57% Cu, 21% Sr and 11% S), and adds 0.28. The polar vibrations' mean frequency, weighted by what each adds and taken over inverse squares, is 178 cm⁻¹.", "The lowest optical vibration's kinetic energy is 67% Cu and 19% Sr, and the highest one's 85% O and 14% Fe.", "With so narrow a gap the electronic permittivity can be far off.", "Whether it has a gap depends on its magnetic state, since it is a metal in at least one other that was tried.", "The structure's symmetry forbids piezoelectricity.", "For comparison, the crystal was relaxed again and calculated wholly in PBEsol, with a U of 3.5 eV on Fe. Its volume there is 2.0% smaller. Its gap on the k-mesh is then 1.01 eV. That gives a mean electronic permittivity of 6.36 and a static one of 18.8, with the lowest vibration at 60 cm⁻¹. That relaxation, and any run in PBEsol with phonons or Berry phases, count in this record's times, but not in its values.", "A separate calculation in HSE06, on the structure that is given, and free to go on to a finer k-mesh, gave a mean electronic permittivity of 4.95.", "The remaining notes are on the crystal's structure and ground state.", "Without a U, the gap in r²SCAN of a compound with moments on an open d shell can be several times too narrow."]}, "run_times": {"this_property": ["r²SCAN finite-difference Γ-point phonons with their ground state (32 atoms, 50 k-points, spin-polarised): 36 min on 16 vCPUs (AMD EPYC).", "r²SCAN single point with Berry-phase polarisation, 21 runs (32 atoms, 147 k-points, spin-polarised): 4.1 to 12 min each on 16 vCPUs (AMD EPYC), summing to 2.7 h.", "HSE06 single point (32 atoms, 16 k-points, spin-polarised): 81 s on 16 vCPUs (AMD EPYC).", "HSE06 DFPT permittivity and Born charges with their ground state (32 atoms, 16 k-points, spin-polarised): 33 min on 32 vCPUs (AMD EPYC).", "PBEsol+U single point (32 atoms, 18 k-points, spin-polarised): 28 s on 4 vCPUs (AMD EPYC).", "PBEsol+U single point, 2 runs (32 atoms, 100 k-points, spin-polarised): 29 to 38 s each on 16 vCPUs (AMD EPYC).", "PBEsol+U single point with band energies, 6 runs (32 atoms, 100 k-points, spin-polarised): from 23 s (bands at 10 k-points) to 46 s (bands at 38 k-points) on 16 vCPUs (AMD EPYC), summing to 3.5 min.", "PBEsol+U DFPT permittivity and Born charges with their ground state (32 atoms, 50 k-points, 144-point k-mesh for the field's response in a reduced basis, spin-polarised): 12 min on 32 vCPUs (AMD EPYC).", "PBEsol+U relaxation (32 atoms, 36 k-points, spin-polarised, 6 steps): 37 s on 16 vCPUs (AMD EPYC).", "PBEsol+U DFPT Γ-point phonons, permittivity and Born charges with their ground state (32 atoms, 50 k-points, 144-point k-mesh for the field's response in a reduced basis, spin-polarised): 41 min on 32 vCPUs (AMD EPYC).", "Together these used 100 vCPU-hours."]}}